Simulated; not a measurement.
{"formula": "ZrO2", "space_group": "P4_2/nmc", "property": "barrier to an ion's migration", "of": {"ion": "O", "charge": -2, "mechanism": "interstitial", "path": "the easiest"}, "method": {"name": "a search for hops in the learned potential PET-MAD, which gave no path to be calculated in r²SCAN", "program": "UPET 0.3.1 and ASE 3.30", "known_error": "For insulators' own interstitials we have compared only four barriers with measurements, and plain r²SCAN was 0.2 to 0.4 eV too low for F in three fluorites, and 0.06 for Ag in AgBr."}, "notes": ["Within one search, any second potential only recalculates the energies, with no atom moved, and its figures aren't given here.", "The remaining notes are on the crystal's structure and ground state.", "The gap in r²SCAN is typically 20 to 30% too narrow, by our tests."], "structure": {"origin_choice": 2, "cell": {"a": 3.601, "c": 5.228}, "sites": [["Zr", "2a", 0.75, 0.25, 0.75], ["O", "4d", 0.25, 0.25, 0.0532]], "relaxed_in": "r²SCAN", "starting_structure": "a calculated one from the Materials Project"}, "values": {"barrier_eV": null}, "ground_state": {"method": "r²SCAN", "program": "dft", "energy_above_hull_meV_per_atom": 27, "magnetic_order": "none"}, "notes_on_the_results": {"notes": ["No barrier is given, since in the learned potential PET-MAD the atoms round the interstitial rearrange too far for it to be followed from site to site, which can be a sign that the crystal itself is unstable. That rests on structures that the potential relaxed and DFT didn't.", "The remaining notes are on the crystal's structure and ground state.", "The crystal lies 27 meV per atom above another structure of this formula, a measured one (COD 2300296) in space group P2_1/c."]}, "run_times": {"this_property": ["The learned potential PET-MAD, relaxations and nudged elastic bands for an interstitial's hops, unfinished (49 atoms): 46 s on 16 vCPUs (AMD EPYC)."]}}